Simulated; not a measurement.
{"formula": "La2Si3O9", "space_group": "P6_3/m", "property": "Seebeck coefficient against doping and temperature", "of": {"carriers": "electrons"}, "method": {"name": "Boltzmann equation at a constant relaxation time, on HSE06's bands with spin–orbit coupling, as our own script fitted them to its levels and r²SCAN's", "program": "The DFT code and BoltzTraP2 26.3.1", "known_error": "In our only tests with gaps over 1 eV in r²SCAN, on three oxides and TiCoSb, whose gaps reach 2.2 eV, it fell short of all 14 measured coefficients, typically by a third. Our checks add no k-points between the lines that a note describes, so a value can occasionally be off by several times what they show, above all where many bands cross near an edge, as in a supercell."}, "notes": ["Each mass is that of one parabolic band with as many electrons and the same conductivity or Seebeck coefficient.", "The values without an axis are for grains of all orientations side by side.", "While one sign of carrier conducts, the coefficient depends on how the relaxation time changes with energy, and not on its length. The second set of values has scattering in proportion to the density of states, which in doped crystals missed measurements by more, nearly always falling short, and sometimes had the wrong sign.", "The highest power factor is sought among the dopings of 10¹⁷ to 10²¹ per cm³ that give the coefficient the carriers' own sign, and leave the Fermi level within 0.5 eV of the gap.", "Doping only moves the Fermi level in the static crystal's bands, which is crude at 10²¹ per cm³. Phonon drag and polarons are left out, and whether the crystal can be so doped or so heated isn't calculated.", "The remaining notes are on the crystal's structure and ground state.", "The gap in r²SCAN is typically 20 to 30% too narrow, by our tests."], "caution": "The crystal's structure or ground state is in some doubt; see the notes after the results.", "values": {"net_doping_per_cm3": [1e+18, 1e+19, 1e+20, 1e+21], "seebeck_coefficient_microvolt_per_K": {"300 K": [-505, -309, -135, -54], "600 K": [-635, -437, -247, -94], "900 K": [-702, -504, -308, -123]}, "seebeck_coefficient_with_scattering_by_density_of_states_microvolt_per_K": {"300 K": [-447, -250, -68, 66], "600 K": [-558, -360, -167, 8], "900 K": [-630, -432, -235, -43]}, "seebeck_coefficient_by_axis_microvolt_per_K": {"a": {"300 K": [-492, -295, -116, 6], "600 K": [-604, -406, -214, -52], "900 K": [-673, -475, -278, -94]}, "c": {"300 K": [-522, -326, -156, null], "600 K": [-661, -464, -274, -115], "900 K": [-721, -523, -326, -138]}}, "conductivity_over_relaxation_time_1e18_per_ohm_m_s": {"300 K": [0.021, 0.21, 1.8, 6.5], "600 K": [0.0093, 0.092, 0.83, 4.5], "900 K": [0.0047, 0.047, 0.44, 3.0]}, "conductivity_over_relaxation_time_by_axis_1e18_per_ohm_m_s": {"a": {"300 K": [0.018, 0.17, 1.4, 3.0], "600 K": [0.0065, 0.064, 0.55, 2.2], "900 K": [0.0028, 0.028, 0.26, 1.5]}, "c": {"300 K": [0.028, 0.28, 2.5, 13], "600 K": [0.015, 0.15, 1.4, 8.9], "900 K": [0.0084, 0.084, 0.81, 6.1]}}, "fermi_level_above_the_conduction_band_bottom_eV": {"300 K": [-0.09, -0.03, 0.05, 0.16], "600 K": [-0.27, -0.15, -0.03, 0.12], "900 K": [-0.49, -0.31, -0.13, 0.07]}, "conductivity_mass_in_electron_masses": {"300 K": [1.3, 1.4, 1.6, 4.4], "600 K": [3.0, 3.1, 3.4, 6.3], "900 K": [6.0, 6.0, 6.3, 9.3]}, "seebeck_mass_in_electron_masses": {"300 K": [1.1, 1.1, 1.1, 1.8], "600 K": [1.5, 1.5, 1.5, 1.7], "900 K": [1.7, 1.7, 1.7, 1.6]}, "highest_power_factor_over_relaxation_time_1e10_W_per_m_K2_s": {"300 K": 3.2, "600 K": 5.8, "900 K": 5.8}, "doping_at_that_power_factor_per_cm3": {"300 K": 7e+19, "600 K": 3e+20, "900 K": 4e+20}, "seebeck_coefficient_at_that_power_factor_microvolt_per_K": {"300 K": -157, "600 K": -177, "900 K": -195}, "gap_of_these_bands_eV": 6.11}, "structure": {"cell": {"a": 6.786, "c": 10.161}, "sites": [["La", "4f", "1/3", "2/3", 0.0272], ["Si", "6h", 0.2738, 0.0398, 0.25], ["O", "6h", 0.0338, 0.7938, 0.25], ["O", "12i", 0.0419, 0.6362, 0.6175]], "relaxed_in": "r²SCAN", "starting_structure": "a calculated one from the Materials Project"}, "ground_state": {"method": "r²SCAN", "program": "dft", "energy_above_hull_meV_per_atom": 43, "magnetic_order": "none"}, "notes_on_the_results": {"notes": ["The bands are r²SCAN's, corrected by a fit to HSE06's own levels at 36 k-points. Near the edges the fit misses a point that is left out of it by about 5 meV, on average.", "The bands have a gap of 6.11 eV, against a gap of 4.91 eV in r²SCAN with spin–orbit coupling. HSE06 places f bands only roughly, so these results would be unreliable if the narrow f bands of La lay near a band edge, which this calculation doesn't tell.", "Within 0.3 eV of their bottom, the conduction bands have minima at Γ (one valley) and at K (2 valleys, 0.22 eV higher). Valleys with a barrier of under 15 meV between them count as one. Where two bands cross, the interpolation can make the crossing look like a valley.", "The sums count the calculated bands' states within 1.2 eV of the band edges, with BoltzTraP2's limit on the Fermi function's argument (fd._FD_XMAX) set to 60. For the second set, our script finds the mean squared velocity at each energy in bins of 0.005 meV, on up to eight randomly shifted k-meshes.", "BoltzTraP2 interpolated the bands from 234 k-points that symmetry leaves distinct, and misses further points near the edges by about 1 meV. The crystal's lattice planes lie up to 10.2 Å apart, so each k-point near a band edge was put on a line of 16 across the zone, at right angles to those planes. As a check, the sums were repeated with lines of half as many, and with a Fourier series that is smoother from one line to the next, each time with other random shifts. That changes the given tables of Seebeck coefficients and conductivities by 5% or less, with a coefficient's size taken as at least 86 μV/K and at most 500. Any that it changes by over 5%, or doesn't give, is null, as is an axis's coefficient wherever its conductivity is. So is any mass or power factor that rests on one, or itself changes by over 10%, or whose best doping isn't settled.", "The remaining notes are on the crystal's structure and ground state.", "Learned potentials relaxed some other structures of this formula and put them higher, and DFT didn't calculate them, so one may still be lower."]}, "run_times": {"this_property": ["r²SCAN+SOC single point with band energies, 5 runs (28 atoms, 48 k-points): from 18 s (bands at 6 k-points) to 53 s (bands at 48 k-points) on 16 vCPUs (AMD EPYC), summing to 2.9 min.", "Gaussian-process model of a hybrid's correction to the bands, 3 runs: 1 to 2 s each on 4 vCPUs (AMD EPYC), summing to 5 s.", "HSE06+SOC single point with band energies, 5 runs (28 atoms, 18 k-points, bands at 6 k-points, light settings): 1.9 to 2.1 min each on 32 vCPUs (AMD EPYC), summing to 9.8 min.", "r²SCAN+SOC single point with band energies, 3 runs (28 atoms, 48 k-points): from 47 s (bands at 48 k-points) to 4.8 min (bands at 49 k-points) on 16 vCPUs (Intel Xeon), summing to 7.4 min.", "BoltzTraP2, band interpolation and Boltzmann transport, 3 runs (28 atoms, 17 bands): from 20 s (130 irreducible k-points) to 23 s (234 irreducible k-points) on 4 vCPUs (AMD EPYC), summing to 66 s.", "BoltzTraP2, band interpolation and search for valleys (28 atoms, 17 bands, 95 irreducible k-points): 2 s on 4 vCPUs (AMD EPYC).", "Together these used 8.1 vCPU-hours."]}}